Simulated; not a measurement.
{"film": "Rh", "face": "Rh(111)", "precursor": "Rh(EtCp)(cod)", "co_reactants": ["HCOOH"], "abbreviations": {"EtCpH": "1-ethylcyclopentadiene, C7H10", "EtCp": "ethylcyclopentadienyl, C7H9", "cod": "1,5-cyclooctadiene, C8H12"}, "about": "A calculated cycle of thermal atomic layer deposition (ALD), in growth on one face of the film itself, so it says nothing of nucleation on another material. Its values are calculated, and use a measurement only where they say so. The precursor and the process may never have been tried, and volatility wasn't calculated. * marks an adsorbed species, (g) a gas and (s) a solid. Formulas show which atoms are joined, and no multiple bonds.", "caveat": "In rev-vdW-DF2's tests of this slab with Cl, CO and an adatom, a finer k-mesh than the energies' moved an energy of adsorption by up to 0.01 eV (0.6%), a wider cell (where the site was the same) by 0.04 eV (2.1%), and more held layers by 0.06 eV (3.0%), where the percentages are of those energies' mean size. The clean slab has no moment in rev-vdW-DF2, but r²SCAN+rVV10 has a magnetic state that is 3 meV an atom lower, which isn't used.", "series": ["Thermal ALD on Rh(111) with HCOOH, in which the metal's precursor changes", "Thermal ALD on Rh(111) from Rh(EtCp)(cod), in which the co-reactant changes", "Thermal ALD from Rh(EtCp)(cod) and HCOOH, in which the film or its face changes"], "conditions": "Rh(EtCp)(cod) at 10 Pa for 2 s, then HCOOH at 100 Pa for 10 s, each followed by 5 s in vacuum.", "method": {"slab": "The slab was cut from the crystal at rev-vdW-DF2's lattice (a = 3.811 Å), and is 6.6 Å thick, with its lowest 50% of atoms held.", "dft": "Plane-wave PAW DFT in our DFT code. Each adsorbed fragment and each step was calculated alone on a slab about 11 to 14 Å wide. Learned potentials proposed poses and paths, and rev-vdW-DF2 gave the structures and the adsorbates' harmonic vibrations. r²SCAN+rVV10, optB88-vdW and RPBE are single points on those. optB88-vdW is close kin to rev-vdW-DF2, so their agreement shows little. RPBE has no dispersion, and can leave a molecule unbound on those structures, which acts as a false barrier to its landing, so its kinetics means little for bulky precursors.", "network": "The steps were listed by rule: the loss of each ligand, the scissions of small fragments, chosen transfers of H and of ligands, and the ways to volatile products. A step outside that list may be faster. A metal complex or silane that any of our cycles doses is taken only in the pose in which it lands, even where a step makes it on the face. Some have a form that is lower by 0.2 to about 2 eV, so such a step can be far too slow. A larger ligand breaks down only by the one or two routes that a rough search with the learned potential PET-MAD found easiest, and takes H in one order. That choice matters: for one Ru precursor, adding other cycles' carbon fragments cut the growth 7 to 600 times, and the precursor's own deposition thousands of times.", "rates": "Harmonic transition-state theory, on the adsorbates' own modes less a saddle's lowest, with those under 50 cm⁻¹ raised to that, and ideal gases with their full entropy. There's no tunnelling, and equivalent paths count once. Diffusion and a molecule's landing in its adsorbed state are assumed to have no barrier. An atom joins or leaves a solid, with no barrier, as a bare adatom. On a flat face a lone one usually lies well above the solid, so the last ligand may leave more easily at a real step or island. A metal atom can also do so with one of the face's O, as at a kink, and in a further run with one halogen. Either can give etching, which may or may not be real. Where DFT's layers of a compound film's own elements, or of Al or Zn, gather into islands, atoms also pass straight between those and the solids, which can speed etching as well as growth, though a step's values are a lone adatom's. Other atoms first have to leave theirs.", "simulation": "Our own mean-field rate equations, with 15 sites a nm² and nothing fitted to measurements, ran from the clean face for up to 100 cycles. Residues can go on building up for thousands, so even a growth that isn't marked as still changing may later fall, or stop. By-products never return, one with a metal, Si or B but no C or H leaves no faster than its vapour pressure in that functional allows (where it isn't also a reactant, and the calculated solids and 100 Pa of O2 can make it up; RPBE's is often many powers of ten above the others', and can give false etching), and the face keeps its structure. In a cycle, residues stay on top and block the face, and a solid that their chemical potentials favour is only noted. The precursor was also run by itself, on the steps that all its cycles on this face share, and once more with its metal's carbides, nitrides, oxides and phosphides free to grow and one atomic layer of the film within reach. Any carbon of its own can also become graphite, with no barrier, in a third such run, and in no other. In those three its own O, and its N except on a nitride, are crowded as its other fragments are. No other solid has a surface of its own, so the model can miss the growth of an oxide that ends a real window. The cycles ended sooner only where they repeated exactly, or were very slow to integrate. Any others are marked as still changing if their deposit varied by over 5% plus 0.005 atoms a nm² in the last 30, unless they swing. A swing's mean can depend on the time steps. Bare foreign adatoms that are under 1e-20 a site name no solid, unless the face also holds islands of them, or bare carbon chains.", "crowding": "A fragment's binding weakens as in DFT's layers of it, or of one with the same two or more atoms other than H, and steeply beyond the densest, which a small cell can make too sharp for a large ligand. Any other, and NH3, is raised by the layer's spreading pressure times its van der Waals footprint, and if it's volatile by at most its binding. Any attraction in DFT's layers is left out, unless single atoms gather into islands. A gas with a calculated vapour pressure counts as volatile above 1e-4 Pa, a sharp switch that can itself start or stop the growth. Only this cycle's own layers lend their curves, so another cycle on this face may crowd the same fragment differently. A molecule that may lie on top of the layer takes almost no room, so one that evaporates slowly can pile up past a layer. A metal complex's saddle is raised as its reactants are, and any other by the mean of its two sides. There are no hydrogen bonds between unlike species, so NH3 and H2O are hindered too much. In 5678 of our rev-vdW-DF2 calculations of a fragment or a saddle in a layer of another, made after this rule was chosen, the mean rise was 0.52 eV, and 0.80 eV by this rule, whose mean error was 0.50 eV (77% of the rises' mean size). 40% of those layers were of O, CO, Cl or F, and 75% on pure metals. A full layer can jam, since a step's products need their whole size in it, which can give a false lack of growth. Growth can be very sensitive to those sizes: making one residue 7% smaller cut one cycle's a hundredfold, and giving fragments that differ only in H their own sizes, in place of one, moved some onsets by over 200 K, in several functionals alike. The model also assumes that H crowds only H, that bare metal atoms crowd only each other, that a co-reactant's own O, N, halogen, Si, B, Al or Zn species crowd only each other (but for O beside a halide or oxide precursor), and that all the rest crowd each other. In DFT's layers those groups do crowd each other. The assumption stands in for a real layer's defects and for reactions on top of it, so the groups' amounts can add up to more than a real face holds. One further run has a single group. Where a layer was calculated in two cells, and its lone fragment binds more strongly in the wider one than in the narrower, that gain is left out, as is any smaller repulsion."}, "checks_against_measurements": ["This model missed our pass mark against published processes (70% of each outcome right, and temperatures within 50 K, better than guessing their median and 75% in order). So did an earlier version, whose cases guided its changes. It ran at its own doses, on flat faces, and is fitted to no case, but wasn't built blind to any. Growth counted, self-limited or not, at any temperature that the paper tried, unless one foreign solid stayed favoured. The figures are rev-vdW-DF2's. Its new cases are too few for a pass. Of 6 processes that grew the metal, it grew it in 3, but all of those are just old cases with one more dose. In 6 that grew an oxide or a nitride, it grew no metal, but nothing else either. For 7 precursors, its temperatures of decomposition were a mean 219 K from the published ones (42% of the absolute temperature; +162 K with its sign), or 120 K (23%; +40 K) if their carbon can become graphite, against 85 K for guessing their median. Many of the published ones are only upper bounds, and one is disputed. On the old cases, which are no test of the changes, it grew the metal in 19 of the 24 that did (RPBE in 4, and rev-vdW-DF2 in 2 if every adsorbate crowds every other), and wrongly in 3 of the 11 that didn't. It was off by 78 K (16%; +58 K) in 18 lowest reported temperatures of growth, against 47 K for guessing, and by 267 K (50%; +255 K) in 8 of decomposition, or 126 K (24%; +37 K) with graphite, against 86 K. Temperatures outside 50 to 650 °C count as those ends, and without graphite 9 of the 15 precursors didn't decompose below 650 °C. Most of the processes that grew the metal burn the ligands of Ru, Rh or Ir, and none confirms the model's growth from a chloride, or of a silicide or an aluminide.", "Against the tabulated enthalpies of 26 whole reactions of 12 precursors (halides, carbonyls and RuO₄), for each molecule of precursor, the mean absolute error was 1.57 eV (47% of the mean size) in rev-vdW-DF2, 1.59 (47%) in r²SCAN+rVV10, 1.94 (57%) in optB88-vdW and 1.76 (52%) in RPBE. Every one was too far uphill in every method, so the methods' spread doesn't show this error. VASP repeated three of them in all but RPBE, and was a further 0.05 to 0.36 eV uphill (2% to 13% of the error). In rev-vdW-DF2, 93 differences between them of over 0.3 eV (5.1 on average) were 15% off, and 95% had the right sign. So rev-vdW-DF2 missed our pass mark (0.5 eV and 15%). For 3 that burn two precursors' ligands, the mean absolute error was 5.53 eV (8.9% of the mean size) in rev-vdW-DF2, 4.46 (7.1%) in r²SCAN+rVV10, 5.67 (9.1%) in optB88-vdW and 4.88 (7.8%) in RPBE. So rev-vdW-DF2 missed our pass mark (the same).", "Against 15 barriers of small molecules on Ru, Rh, Ir and NiAl, derived from measurements (three are those of functionals that match molecular beams, one of them RPBE), the mean absolute error was 0.41 eV (46% of the mean size) in rev-vdW-DF2, 0.50 (55%) in r²SCAN+rVV10, 0.35 (39%) in optB88-vdW and 0.16 (18%) in RPBE. On average rev-vdW-DF2 put the 7 from the gas 0.56 eV (77%) too low, the 5 splittings on the surface 0.29 eV (31%) too low and the 3 recombinations 0.28 eV (22%) too high. In rev-vdW-DF2, 29 differences between them of over 0.2 eV (0.87 on average) were 58% off, and 86% had the right sign. So rev-vdW-DF2 missed our pass mark (0.2 eV and 25%, with differences under 50% off and 85% right in sign). RPBE met it. Trends between faces are barely tested. No measured case had a halogen, a precursor or a large ligand, or was on Mo or a silicide.", "Against 9 binding energies of H, O and small molecules on Ru, Rh and Ir, derived from measurements, the mean absolute error was 0.33 eV (29% of the mean size) in rev-vdW-DF2, 0.49 (43%) in r²SCAN+rVV10, 0.33 (29%) in optB88-vdW and 0.29 (25%) in RPBE. In rev-vdW-DF2, all of them were too strong. RPBE's error is mostly that of NH₃ and two alkanes, which it binds too weakly or not at all. In rev-vdW-DF2, 7 differences between them of over 0.2 eV (0.61 on average) were 25% off, and 100% had the right sign. So rev-vdW-DF2 missed our pass mark (0.2 eV and 25%, with differences under 50% off and 85% right in sign). Trends between faces are barely tested. No measured case had a halogen, a precursor or a large ligand, or was on Mo or a compound."], "this_network": {"fragments": 94, "steps": {"with a saddle": 130, "with an estimated top": 2}, "layers": 13}, "how_steps_are_given": "Each functional's list is the reaction energy and the barrier (electronic, in eV), and log10 of the rate constant per second at 200, 300 and 400 °C. All are for the bare face, and count from reactants that lie apart, so crowding changes them. A rate is the constant times each reactant's coverage, and a landing's is for one site at its dose's pressure. The bonds and the prefactor are rev-vdW-DF2's, and the prefactor goes with the electronic barrier at 300 °C. The lists of fastest steps rank only scissions, chosen transfers and desorption, and not additions or most other reverse steps, which may be faster.", "cycle": {"simulation": "rev-vdW-DF2's at 475 °C", "outcome": "self-limited growth", "its last cycle's balance for each Rh atom, to two figures, without traces but with side reactions, which an endless supply of gas can make huge": "Rh(EtCp)(cod)(g) + 710000 HCOOH(g) → Rh(s) + 700000 CO2(g) + 9800 CO(g) + 700000 H2(g) + 9700 H2O(g)", "route": "One closed route along that cycle's net flows, for one unit of Rh. Others run beside it, so its net reaction needn't be the balance.", "net": {"reaction": "Rh(EtCp)(cod)(g) + 15 HCOOH(g) → Rh(s) + 30 CO(g) + 51/2 H2(g)", "electronic energy, and free energy at 200, 300 and 400 °C with each gas at 1 bar, in eV": {"rev-vdW-DF2": [38.03, 5.03, -0.47, -6.0], "r²SCAN+rVV10": [41.46, 8.45, 2.96, -2.57], "optB88-vdW": [35.38, 2.37, -3.12, -8.65], "RPBE": [32.16, -0.85, -6.34, -11.87]}, "agreement": "The functionals disagree on the sign at 300 °C, where they differ by up to 9.30 eV, or 289% of its mean size.", "by_other_methods": {"about": "Enthalpy at 298 K, partly from measurement. The gases and the solid's free atoms are in each method, in Gaussians, with rev-vdW-DF2's vibrations. The atoms condense by their elements' measured enthalpies of sublimation (CRC Handbook, 2000), and a compound forms from its elements in rev-vdW-DF2. It has no spin–orbit coupling, whose lowering of a heavy atom would put deposition further downhill. No rate or simulation uses it. Against the tabulated enthalpies of 12 reductions of gaseous halides and oxides by H₂, the mean absolute error was 0.46 eV (20% of the mean size) in ωB97M-V, 0.55 (23%) in ωB97M(2) and 0.35 (15%) in CCSD(T). So ωB97M-V missed our pass mark (0.5 eV and 15%). On the 26 reactions by which the slabs' methods were checked, the mean absolute error was 0.72 eV (21% of the mean size) in ωB97M-V, 0.85 (25%) in ωB97M(2) and 0.32 (9.4%) in CCSD(T). On the 3 that burn ligands, the mean absolute error was 1.68 eV (2.7% of the mean size) in ωB97M-V, 1.68 (2.7%) in ωB97M(2) and 0.32 (2.1%) in CCSD(T) (on the 1 that gave a value). No scored case had Rh or Ir.", "enthalpy_at_25_°C_eV": {"CCSD(T)": 22.28, "ωB97M-V": 24.12, "ωB97M(2)": 23.74}}}, "doses": [{"dose": "Rh(EtCp)(cod)", "sum": "Rh(EtCp)(cod)(g) → Rh(s) + CCHCHC(C)CHC* + 2 CCHCHC* + 7 H2(g)", "steps": [{"step": "Rh(EtCp)(cod)(g) → Rh(EtCp)(cod)*", "rev-vdW-DF2": [-1.56, 0.0, 3.7, 3.6, 3.6], "r²SCAN+rVV10": [-1.96, 0.0, 3.7, 3.6, 3.6], "optB88-vdW": [-1.63, 0.0, 3.7, 3.6, 3.6], "RPBE": [0.37, 0.37, -5.2, -4.4, -3.8]}, {"step": "Rh(EtCp)(cod)* → Rh(cyclo[C(CHCH3)CHCHCHCH])(cod)* + H*", "rev-vdW-DF2": [-1.87, 0.33, 10.4, 10.8, 11.1], "r²SCAN+rVV10": [-2.1, 0.25, 11.3, 11.5, 11.7], "optB88-vdW": [-1.77, 0.48, 8.8, 9.5, 10.0], "RPBE": [-0.56, 0.69, 6.6, 7.6, 8.4], "bonds_at_the_saddle": "C–H 1.43 Å", "log10_prefactor": 13.7}, {"step": "Rh(cyclo[C(CHCH3)CHCHCHCH])(cod)* → Rh(cod)* + cyclo[C(CHCH3)CHCHCHCH]*", "rev-vdW-DF2": [-0.7, 0.05, 12.8, 12.9, 12.9], "r²SCAN+rVV10": [-0.78, 0.04, 12.9, 13.0, 13.0], "optB88-vdW": [-0.7, 0.05, 12.8, 12.9, 13.0], "RPBE": [-1.11, 0.03, 13.0, 13.1, 13.1], "bonds_at_the_saddle": "Rh–C 2.34 Å", "log10_prefactor": 13.3}, {"step": "Rh(cod)* → Rh(cyclo[CH2CH2CHCHCH2CHCHCH])* + H*", "rev-vdW-DF2": [0.12, 0.98, 3.3, 4.9, 6.0], "r²SCAN+rVV10": [0.09, 0.9, 4.1, 5.5, 6.6], "optB88-vdW": [0.18, 1.06, 2.4, 4.2, 5.4], "RPBE": [0.2, 1.36, -0.8, 1.5, 3.2], "bonds_at_the_saddle": "C–H 1.18 Å", "log10_prefactor": 13.5}, {"step": "Rh(cyclo[CH2CH2CHCHCH2CHCHCH])* → Rh* + cyclo[CH2CH2CHCHCH2CHCHCH]*", "note": "Its top is the highest of several saddles.", "rev-vdW-DF2": [0.19, 1.14, 1.4, 3.3, 4.5], "r²SCAN+rVV10": [-0.02, 1.01, 2.8, 4.4, 5.5], "optB88-vdW": [0.3, 1.21, 0.6, 2.6, 4.0], "RPBE": [1.02, 1.96, -7.3, -4.0, -1.6], "bonds_at_the_saddle": "Rh–C 2.02 Å", "log10_prefactor": 13.3}, {"step": "cyclo[CH2CH2CHCHCH2CHCHCH]* → cyclo[CH2CHCHCHCH2CHCHCH]* + H*", "rev-vdW-DF2": [-0.43, 0.4, 9.9, 10.5, 10.9], "r²SCAN+rVV10": [-0.5, 0.38, 10.1, 10.6, 11.0], "optB88-vdW": [-0.34, 0.5, 8.9, 9.6, 10.2], "RPBE": [-0.25, 0.55, 8.4, 9.2, 9.8], "bonds_at_the_saddle": "C–H 1.48 Å", "log10_prefactor": 14.0}, {"step": "cyclo[CH2CHCHCHCH2CHCHCH]* → cyclo[CCHCH2CHCHCHCH2CH]* + H*", "rev-vdW-DF2": [0.06, 0.55, 8.6, 9.4, 10.0], "r²SCAN+rVV10": [0.03, 0.55, 8.5, 9.3, 9.9], "optB88-vdW": [0.13, 0.62, 7.8, 8.7, 9.4], "RPBE": [0.11, 0.61, 7.9, 8.8, 9.5], "bonds_at_the_saddle": "C–H 1.62 Å", "log10_prefactor": 14.2}, {"step": "cyclo[CCHCH2CHCHCHCH2CH]* → cyclo[CCCH2CHCHCHCH2CH]* + H*", "rev-vdW-DF2": [-0.12, 0.45, 9.4, 10.1, 10.5], "r²SCAN+rVV10": [-0.14, 0.46, 9.3, 10.0, 10.4], "optB88-vdW": [-0.06, 0.51, 8.8, 9.5, 10.1], "RPBE": [-0.08, 0.5, 8.9, 9.6, 10.1], "bonds_at_the_saddle": "C–H 1.57 Å", "log10_prefactor": 14.0}, {"step": "cyclo[CCCH2CHCHCHCH2CH]* → cyclo[CCCH2CHCHCCH2CH]* + H*", "rev-vdW-DF2": [-0.08, 0.58, 8.2, 9.0, 9.6], "r²SCAN+rVV10": [-0.11, 0.59, 8.0, 8.9, 9.5], "optB88-vdW": [0.08, 0.73, 6.6, 7.7, 8.5], "RPBE": [0.13, 0.79, 6.0, 7.2, 8.1], "bonds_at_the_saddle": "C–H 1.52 Å", "log10_prefactor": 14.1}, {"step": "cyclo[CCCH2CHCHCCH2CH]* → cyclo[CCCH2CHCHCCHCH]* + H*", "rev-vdW-DF2": [-0.29, 0.53, 9.0, 9.7, 10.3], "r²SCAN+rVV10": [-0.36, 0.49, 9.4, 10.1, 10.6], "optB88-vdW": [-0.18, 0.66, 7.6, 8.6, 9.3], "RPBE": [-0.19, 0.64, 7.9, 8.8, 9.5], "bonds_at_the_saddle": "C–H 1.49 Å", "log10_prefactor": 14.4}, {"step": "cyclo[CCCH2CHCHCCHCH]* → cyclo[CCCHCHCCHCHCH]* + H*", "rev-vdW-DF2": [-0.32, 0.69, 7.0, 8.1, 8.8], "r²SCAN+rVV10": [-0.42, 0.64, 7.4, 8.4, 9.2], "optB88-vdW": [-0.28, 0.76, 6.1, 7.4, 8.3], "RPBE": [-0.28, 0.75, 6.2, 7.5, 8.3], "bonds_at_the_saddle": "C–H 1.48 Å", "log10_prefactor": 14.1}, {"step": "cyclo[CCCHCHCCHCHCH]* → CCHCHCHCCHCHC*", "rev-vdW-DF2": [-0.56, 0.98, 3.1, 4.8, 6.1], "r²SCAN+rVV10": [-0.74, 0.96, 3.2, 4.9, 6.2], "optB88-vdW": [-0.52, 1.02, 2.5, 4.4, 5.7], "RPBE": [-0.53, 1.0, 2.8, 4.6, 5.9], "bonds_at_the_saddle": "C–C 1.95 Å", "log10_prefactor": 13.4}, {"step": "cyclo[C(CHCH3)CHCHCHCH]* → cyclo[C(CHCH2)CHCHCHCH]* + H*", "rev-vdW-DF2": [-0.15, 0.6, 7.4, 8.3, 9.0], "r²SCAN+rVV10": [-0.24, 0.57, 7.7, 8.6, 9.2], "optB88-vdW": [-0.04, 0.71, 6.2, 7.4, 8.2], "RPBE": [0.04, 0.75, 5.9, 7.1, 7.9], "bonds_at_the_saddle": "C–H 1.34 Å", "log10_prefactor": 13.6}, {"step": "cyclo[C(CHCH2)CHCHCHCH]* → cyclo[C(CHCH)CHCHCHCH]* + H*", "rev-vdW-DF2": [0.0, 0.54, 8.7, 9.5, 10.0], "r²SCAN+rVV10": [-0.07, 0.51, 9.0, 9.7, 10.2], "optB88-vdW": [0.11, 0.64, 7.6, 8.5, 9.2], "RPBE": [0.12, 0.66, 7.4, 8.4, 9.1], "bonds_at_the_saddle": "C–H 1.61 Å", "log10_prefactor": 14.2}, {"step": "cyclo[C(CHCH)CHCHCHCH]* → cyclo[C(CHC)CHCHCHCH]* + H*", "rev-vdW-DF2": [0.0, 0.55, 8.5, 9.3, 9.9], "r²SCAN+rVV10": [-0.05, 0.56, 8.4, 9.3, 9.9], "optB88-vdW": [0.05, 0.62, 7.8, 8.8, 9.4], "RPBE": [0.02, 0.59, 8.0, 9.0, 9.6], "bonds_at_the_saddle": "C–H 1.59 Å", "log10_prefactor": 14.2}, {"step": "CCHCHCHCCHCHC* → CHCHCHC* + CCHCHC*", "rev-vdW-DF2": [0.26, 1.37, -0.4, 2.1, 3.9], "r²SCAN+rVV10": [0.2, 1.45, -1.3, 1.3, 3.2], "optB88-vdW": [0.35, 1.34, -0.1, 2.3, 4.1], "RPBE": [0.24, 1.23, 1.1, 3.3, 4.9], "bonds_at_the_saddle": "C–C 1.98 Å", "log10_prefactor": 14.1}, {"step": "cyclo[C(CHC)CHCHCHCH]* → CHCHCHC(CH)CHC*", "rev-vdW-DF2": [0.55, 1.17, 0.9, 3.0, 4.5], "r²SCAN+rVV10": [0.51, 1.19, 0.7, 2.8, 4.3], "optB88-vdW": [0.66, 1.26, -0.1, 2.2, 3.8], "RPBE": [0.67, 1.26, -0.1, 2.2, 3.8], "bonds_at_the_saddle": "C–C 1.99 Å", "log10_prefactor": 13.3}, {"step": "CHCHCHC(CH)CHC* → CCHCHC(CH)CHC* + H*", "rev-vdW-DF2": [-0.14, 0.44, 9.7, 10.4, 10.8], "r²SCAN+rVV10": [-0.21, 0.41, 10.0, 10.6, 11.0], "optB88-vdW": [-0.07, 0.51, 9.0, 9.8, 10.3], "RPBE": [-0.1, 0.49, 9.2, 9.9, 10.5], "bonds_at_the_saddle": "C–H 1.59 Å", "log10_prefactor": 14.2}, {"step": "CCHCHC(CH)CHC* → CCHCHC(C)CHC* + H*", "rev-vdW-DF2": [-0.15, 0.42, 10.3, 10.9, 11.3], "r²SCAN+rVV10": [-0.17, 0.44, 10.0, 10.7, 11.1], "optB88-vdW": [-0.15, 0.42, 10.2, 10.8, 11.3], "RPBE": [-0.29, 0.3, 11.5, 11.9, 12.2], "bonds_at_the_saddle": "C–H 1.59 Å", "log10_prefactor": 14.6}, {"step": "CHCHCHC* → CCHCHC* + H*", "rev-vdW-DF2": [-0.25, 0.33, 10.8, 11.2, 11.5], "r²SCAN+rVV10": [-0.31, 0.3, 11.0, 11.4, 11.7], "optB88-vdW": [-0.21, 0.38, 10.2, 10.7, 11.1], "RPBE": [-0.23, 0.36, 10.4, 10.9, 11.3], "bonds_at_the_saddle": "C–H 1.57 Å", "log10_prefactor": 14.1}, {"step": "2 H* → H2*, with no saddle by assumption", "times": "7", "note": "Many starts of H2* fell apart as they relaxed on the learned potential PET-MAD, so the simulation lets it split and rejoin with no saddle, beside any path that has one. DFT didn't test that.", "reaction_energy_eV": {"rev-vdW-DF2": 0.57, "r²SCAN+rVV10": 0.62, "optB88-vdW": 0.53, "RPBE": 0.53}}, {"step": "H2* → H2(g)", "times": "7", "rev-vdW-DF2": [0.47, 0.47, 9.4, 10.2, 10.7], "r²SCAN+rVV10": [0.65, 0.65, 7.4, 8.6, 9.3], "optB88-vdW": [0.39, 0.39, 10.3, 10.9, 11.3], "RPBE": [0.22, 0.22, 12.0, 12.3, 12.6], "log10_prefactor": 14.3}, {"step": "Rh* → Rh(s)", "reaction_energy_eV": {"rev-vdW-DF2": -1.55, "r²SCAN+rVV10": -1.62, "optB88-vdW": -1.47, "RPBE": -1.36}}]}, {"dose": "HCOOH", "sum": "CCHCHC(C)CHC* + 2 CCHCHC* + 15 HCOOH(g) → 30 CO(g) + 37/2 H2(g)", "steps": [{"step": "CCHCHC(C)CHC* → CCHCHCCHC* + C*", "rev-vdW-DF2": [0.17, 1.19, 0.7, 2.9, 4.4], "r²SCAN+rVV10": [-0.02, 1.19, 0.7, 2.8, 4.4], "optB88-vdW": [0.27, 1.19, 0.7, 2.9, 4.4], "RPBE": [0.36, 1.22, 0.4, 2.6, 4.1], "bonds_at_the_saddle": "C–C 2.33 Å", "log10_prefactor": 13.3}, {"step": "CCHCHCCHC* → CHCCHCHC* + C*", "rev-vdW-DF2": [0.24, 1.34, -0.4, 2.0, 3.8], "r²SCAN+rVV10": [0.23, 1.43, -1.3, 1.3, 3.1], "optB88-vdW": [0.16, 1.23, 0.8, 3.0, 4.6], "RPBE": [0.08, 1.16, 1.5, 3.6, 5.1], "bonds_at_the_saddle": "C–C 2.15 Å", "log10_prefactor": 13.8}, {"step": "CHCCHCHC* → CCHCHC* + CH*", "rev-vdW-DF2": [-0.42, 0.83, 4.2, 5.6, 6.7], "r²SCAN+rVV10": [-0.61, 0.8, 4.5, 5.9, 6.9], "optB88-vdW": [-0.27, 0.89, 3.6, 5.1, 6.3], "RPBE": [-0.22, 0.88, 3.6, 5.2, 6.3], "bonds_at_the_saddle": "C–C 2.35 Å", "log10_prefactor": 13.0}, {"step": "CCHCHC* → CHCHC* + C*", "times": "3", "rev-vdW-DF2": [0.54, 1.53, -2.7, 0.0, 2.0], "r²SCAN+rVV10": [0.39, 1.54, -2.8, 0.0, 1.9], "optB88-vdW": [0.56, 1.56, -3.1, -0.3, 1.7], "RPBE": [0.59, 1.58, -3.3, -0.4, 1.6], "bonds_at_the_saddle": "C–C 2.08 Å", "log10_prefactor": 13.5}, {"step": "HCOOH(g) → HCOOH*", "times": "15", "rev-vdW-DF2": [-0.74, 0.0, 5.1, 5.0, 5.0], "r²SCAN+rVV10": [-0.93, 0.0, 5.1, 5.0, 5.0], "optB88-vdW": [-0.77, 0.0, 5.1, 5.0, 5.0], "RPBE": [-0.09, 0.0, 2.2, 2.2, 2.2]}, {"step": "CHCHC* → CCHC* + H*", "times": "3", "rev-vdW-DF2": [0.23, 0.75, 6.4, 7.6, 8.4], "r²SCAN+rVV10": [0.19, 0.75, 6.4, 7.6, 8.4], "optB88-vdW": [0.32, 0.84, 5.5, 6.8, 7.8], "RPBE": [0.29, 0.81, 5.8, 7.1, 8.0], "bonds_at_the_saddle": "C–H 1.63 Å", "log10_prefactor": 14.2}, {"step": "HCOOH* → HCOO* + H*", "times": "15", "rev-vdW-DF2": [-0.62, 0.4, 10.5, 11.0, 11.3], "r²SCAN+rVV10": [-0.79, 0.4, 10.6, 11.0, 11.3], "optB88-vdW": [-0.61, 0.41, 10.4, 10.9, 11.2], "RPBE": [-0.42, 0.46, 9.9, 10.4, 10.9], "bonds_at_the_saddle": "O–H 1.58 Å", "log10_prefactor": 14.5}, {"step": "CCHC* → CHC* + C*", "times": "3", "rev-vdW-DF2": [-0.02, 1.13, 2.1, 4.2, 5.6], "r²SCAN+rVV10": [-0.18, 1.13, 2.2, 4.2, 5.6], "optB88-vdW": [0.04, 1.13, 2.2, 4.2, 5.6], "RPBE": [0.07, 1.18, 1.6, 3.7, 5.2], "bonds_at_the_saddle": "C–C 2.15 Å", "log10_prefactor": 14.1}, {"step": "HCOO* → HCO* + O*", "times": "15", "rev-vdW-DF2": [0.29, 1.15, 0.7, 2.8, 4.2], "r²SCAN+rVV10": [0.28, 1.17, 0.5, 2.6, 4.1], "optB88-vdW": [0.36, 1.21, 0.2, 2.3, 3.8], "RPBE": [0.52, 1.4, -1.9, 0.6, 2.4], "bonds_at_the_saddle": "C–O 1.78 Å", "log10_prefactor": 12.9}, {"step": "CHC* → CH* + C*", "times": "3", "rev-vdW-DF2": [-0.45, 0.87, 3.6, 5.2, 6.3], "r²SCAN+rVV10": [-0.57, 0.85, 3.9, 5.4, 6.5], "optB88-vdW": [-0.45, 0.86, 3.7, 5.2, 6.3], "RPBE": [-0.42, 0.87, 3.6, 5.1, 6.3], "bonds_at_the_saddle": "C–C 2.29 Å", "log10_prefactor": 12.8}, {"step": "CH* + O* → HCO*", "times": "4", "rev-vdW-DF2": [0.4, 1.68, -4.6, -1.5, 0.7], "r²SCAN+rVV10": [0.52, 1.84, -6.3, -2.9, -0.4], "optB88-vdW": [0.36, 1.69, -4.6, -1.5, 0.7], "RPBE": [0.28, 1.66, -4.4, -1.3, 0.9], "bonds_at_the_saddle": "C–O 1.81 Å", "log10_prefactor": 13.3}, {"step": "HCO* → CO* + H*", "times": "19", "rev-vdW-DF2": [-1.08, 0.34, 10.3, 10.8, 11.2], "r²SCAN+rVV10": [-1.15, 0.31, 10.7, 11.2, 11.5], "optB88-vdW": [-1.01, 0.39, 9.8, 10.4, 10.9], "RPBE": [-1.15, 0.35, 10.2, 10.8, 11.2], "bonds_at_the_saddle": "C–H 1.19 Å", "log10_prefactor": 13.9}, {"step": "C* + O* → CO*", "times": "11", "rev-vdW-DF2": [-0.96, 1.84, -6.1, -2.7, -0.3], "r²SCAN+rVV10": [-0.79, 2.03, -8.2, -4.4, -1.8], "optB88-vdW": [-1.0, 1.84, -6.1, -2.7, -0.3], "RPBE": [-1.24, 1.8, -5.7, -2.4, 0.0], "bonds_at_the_saddle": "C–O 1.86 Å", "log10_prefactor": 13.5}, {"step": "CO* → CO(g)", "times": "30", "rev-vdW-DF2": [2.1, 2.1, -5.7, -1.9, 0.7], "r²SCAN+rVV10": [2.3, 2.3, -7.8, -3.7, -0.8], "optB88-vdW": [2.0, 2.0, -4.6, -1.0, 1.5], "RPBE": [1.58, 1.58, -0.2, 2.7, 4.6], "log10_prefactor": 16.6}, {"step": "2 H* → H2*", "times": "37/2", "rev-vdW-DF2": [0.57, 0.59, 7.6, 8.9, 9.8], "r²SCAN+rVV10": [0.62, 0.63, 7.1, 8.5, 9.4], "optB88-vdW": [0.53, 0.57, 8.1, 9.3, 10.1], "RPBE": [0.53, 0.55, 8.1, 9.3, 10.1], "bonds_at_the_saddle": "H–H 1.17 Å", "log10_prefactor": 14.1}, {"step": "H2* → H2(g)", "times": "37/2", "values": "as above"}]}]}, "competing_reactions": {"fastest_steps_of_each_reactant_and_ligand": {"Rh(EtCp)(cod)*": [{"step": "Rh(EtCp)(cod)* → Rh(cyclo[C(CHCH3)CHCHCHCH])(cod)* + H*", "values": "as above"}, {"step": "Rh(EtCp)(cod)* → Rh(cyclo[CH2CH2CHCHCH2CHCHCH])(EtCp)* + H*", "rev-vdW-DF2": [-1.77, 0.65, 7.1, 8.1, 8.8], "r²SCAN+rVV10": [-2.12, 0.65, 7.1, 8.1, 8.8], "optB88-vdW": [-1.59, 0.65, 7.0, 8.0, 8.7], "RPBE": [-0.25, 0.82, 5.3, 6.6, 7.5], "bonds_at_the_saddle": "C–H 1.57 Å", "log10_prefactor": 13.8}, {"step": "Rh(EtCp)(cod)* → Rh(cod)* + (EtCp)*", "note": "Its top isn't a converged saddle, but is held where a learned potential's was.", "rev-vdW-DF2": [-2.12, 0.65, 5.8, 6.9, 7.8], "r²SCAN+rVV10": [-2.32, 0.65, 5.7, 6.9, 7.7], "optB88-vdW": [-2.09, 0.7, 5.2, 6.5, 7.4], "RPBE": [-1.4, 0.75, 4.7, 6.0, 7.0], "log10_prefactor": 12.6}, {"step": "Rh(EtCp)(cod)* → Rh(EtCp)(cod)(g)", "rev-vdW-DF2": [1.56, 1.56, 1.2, 4.0, 6.0], "r²SCAN+rVV10": [1.96, 1.96, -3.0, 0.5, 3.0], "optB88-vdW": [1.63, 1.63, 0.5, 3.5, 5.5], "RPBE": [-0.37, 0.0, 13.0, 13.1, 13.1], "log10_prefactor": 17.8}], "HCOOH*": [{"step": "HCOOH* → HCOO* + H*", "values": "as above"}, {"step": "HCOOH* → HCOOH(g)", "rev-vdW-DF2": [0.74, 0.74, 9.0, 10.2, 11.1], "r²SCAN+rVV10": [0.93, 0.93, 6.9, 8.5, 9.6], "optB88-vdW": [0.77, 0.77, 8.6, 9.9, 10.8], "RPBE": [0.09, 0.09, 13.0, 13.1, 13.1], "log10_prefactor": 16.7}, {"step": "HCOOH* → COOH* + H*", "rev-vdW-DF2": [-0.59, 0.46, 8.2, 9.0, 9.6], "r²SCAN+rVV10": [-0.75, 0.41, 8.8, 9.5, 10.0], "optB88-vdW": [-0.5, 0.49, 7.8, 8.7, 9.3], "RPBE": [-0.41, 0.62, 6.5, 7.6, 8.3], "bonds_at_the_saddle": "C–H 1.15 Å", "log10_prefactor": 13.0}], "(EtCp)*": [{"step": "(EtCp)* → cyclo[C(CHCH3)CHCHCHCH]* + H*", "rev-vdW-DF2": [-0.46, 0.34, 10.3, 10.8, 11.2], "r²SCAN+rVV10": [-0.56, 0.31, 10.7, 11.1, 11.4], "optB88-vdW": [-0.39, 0.43, 9.4, 10.1, 10.5], "RPBE": [-0.27, 0.48, 8.9, 9.7, 10.2], "bonds_at_the_saddle": "C–H 1.42 Å", "log10_prefactor": 13.8}], "cod*": [{"step": "cod* → cyclo[CH2CH2CHCHCH2CHCHCH]* + H*", "rev-vdW-DF2": [-0.63, 0.23, 11.5, 11.7, 11.9], "r²SCAN+rVV10": [-0.7, 0.22, 11.5, 11.7, 11.9], "optB88-vdW": [-0.54, 0.31, 10.6, 11.0, 11.3], "RPBE": [-0.46, 0.35, 10.1, 10.6, 11.0], "bonds_at_the_saddle": "C–H 1.33 Å", "log10_prefactor": 13.7}, {"step": "cod* → cod(g)", "rev-vdW-DF2": [2.06, 2.06, -3.5, 0.4, 3.1], "r²SCAN+rVV10": [2.57, 2.57, -9.0, -4.1, -0.8], "optB88-vdW": [1.95, 1.95, -2.3, 1.3, 3.9], "RPBE": [-0.06, 0.0, 13.0, 13.1, 13.1], "log10_prefactor": 18.5}]}, "the_precursor_alone": {"about": "One dose and purge of the precursor on the clean face at 400 °C, in rev-vdW-DF2's simulation.", "gases_given_off_less_taken_up_per_nm2": {"H2(g)": 8.6, "Rh(EtCp)(cod)(g)": -1.2}, "left_on_each_nm2": {"CCHCHC(C)CHC*": 1.5, "CCHCHCHC*": 0.98, "CCHCHC*": 0.88}, "one_of_its_routes": "Rh(EtCp)(cod)(g) → Rh(s) + CCHCHC(C)CHC* + 2 CCHCHC* + 7 H2(g)", "steps": [{"step": "Rh(EtCp)(cod)(g) → Rh(EtCp)(cod)*", "values": "as above"}, {"step": "Rh(EtCp)(cod)* → Rh(cyclo[C(CHCH3)CHCHCHCH])(cod)* + H*", "values": "as above"}, {"step": "Rh(cyclo[C(CHCH3)CHCHCHCH])(cod)* → Rh(cod)* + cyclo[C(CHCH3)CHCHCHCH]*", "values": "as above"}, {"step": "Rh(cod)* → Rh(cyclo[CH2CH2CHCHCH2CHCHCH])* + H*", "values": "as above"}, {"step": "Rh(cyclo[CH2CH2CHCHCH2CHCHCH])* → Rh* + cyclo[CH2CH2CHCHCH2CHCHCH]*", "values": "as above"}, {"step": "cyclo[CH2CH2CHCHCH2CHCHCH]* → cyclo[CH2CHCHCHCH2CHCHCH]* + H*", "values": "as above"}, {"step": "cyclo[CH2CHCHCHCH2CHCHCH]* → cyclo[CCHCH2CHCHCHCH2CH]* + H*", "values": "as above"}, {"step": "cyclo[CCHCH2CHCHCHCH2CH]* → cyclo[CCCH2CHCHCHCH2CH]* + H*", "values": "as above"}, {"step": "cyclo[CCCH2CHCHCHCH2CH]* → cyclo[CCCH2CHCHCCH2CH]* + H*", "values": "as above"}, {"step": "cyclo[CCCH2CHCHCCH2CH]* → cyclo[CCCH2CHCHCCHCH]* + H*", "values": "as above"}, {"step": "cyclo[CCCH2CHCHCCHCH]* → cyclo[CCCHCHCCHCHCH]* + H*", "values": "as above"}, {"step": "cyclo[CCCHCHCCHCHCH]* → CCHCHCHCCHCHC*", "values": "as above"}, {"step": "cyclo[C(CHCH3)CHCHCHCH]* → cyclo[C(CHCH2)CHCHCHCH]* + H*", "values": "as above"}, {"step": "cyclo[C(CHCH2)CHCHCHCH]* → cyclo[C(CHCH)CHCHCHCH]* + H*", "values": "as above"}, {"step": "cyclo[C(CHCH)CHCHCHCH]* → cyclo[C(CHC)CHCHCHCH]* + H*", "values": "as above"}, {"step": "CCHCHCHCCHCHC* → CHCHCHC* + CCHCHC*", "values": "as above"}, {"step": "cyclo[C(CHC)CHCHCHCH]* → CHCHCHC(CH)CHC*", "values": "as above"}, {"step": "CHCHCHC(CH)CHC* → CCHCHC(CH)CHC* + H*", "values": "as above"}, {"step": "CCHCHC(CH)CHC* → CCHCHC(C)CHC* + H*", "values": "as above"}, {"step": "CHCHCHC* → CCHCHC* + H*", "values": "as above"}, {"step": "2 H* → H2*, with no saddle by assumption", "times": "7", "values": "as above"}, {"step": "H2* → H2(g)", "times": "7", "values": "as above"}, {"step": "Rh* → Rh(s)", "values": "as above"}]}, "by_thermodynamics": {"about": "Each reactant's most favourable overall reaction by itself or with the film, whatever its rate, among the calculated solids and this network's gases, by rev-vdW-DF2's free energy at 300 °C.", "Rh(EtCp)(cod)": {"reaction": "Rh(EtCp)(cod)(g) → Rh(s) + 39/4 C(s) + 21/4 CH4(g)", "electronic energy, and free energy at 200, 300 and 400 °C with each gas at 1 bar, in eV": {"rev-vdW-DF2": [-5.4, -8.44, -9.0, -9.54], "r²SCAN+rVV10": [-5.55, -8.59, -9.15, -9.69], "optB88-vdW": [-5.59, -8.63, -9.19, -9.73], "RPBE": [-4.87, -7.9, -8.46, -9.0]}, "agreement": "The functionals agree on the sign at 300 °C, where they differ by up to 0.73 eV, or 8% of its mean size."}, "HCOOH": {"reaction": "HCOOH(g) → 3/4 CO2(g) + 1/4 CH4(g) + 1/2 H2O(g)", "electronic energy, and free energy at 200, 300 and 400 °C with each gas at 1 bar, in eV": {"rev-vdW-DF2": [-0.48, -0.78, -0.84, -0.9], "r²SCAN+rVV10": [-0.51, -0.81, -0.87, -0.93], "optB88-vdW": [-0.5, -0.8, -0.86, -0.92], "RPBE": [-0.62, -0.92, -0.98, -1.04]}, "agreement": "The functionals agree on the sign at 300 °C, where they differ by up to 0.14 eV, or 16% of its mean size."}}, "decomposition_in_the_gas": {"method": "Single points in Gaussian bases in our DFT code, on PBE0-D3(BJ) structures, for the single steps that a search with the learned potential OrbMol-v2 found likeliest. Saddles have transition-state theory's rates, and bonds that break without one a ceiling, from rejoining at every collision. The rates are for 10 Pa of the vapour in 100 Pa of N2, and are forward ones alone, so less is lost where the products rejoin. Surfaces, chains and routes of several steps aren't counted, and can be far faster. Against 5 measured rates of silanes' and aluminium alkyls' eliminations at high pressure, the rates were off by a mean factor of 18.1 in ωB97M-V, 19.8 in PBE0-D3(BJ) and 86.0 in r²SCAN-D4. As free-energy barriers, in ωB97M-V, 8 differences between them of over 0.2 eV (0.68 on average) were 29% off, and 100% had the right sign. So ωB97M-V missed our pass mark (tenfold, with differences under 50% off and 85% right in sign). No transition metal's rate was checked, nor the slowing at low pressure. These rates aren't in the simulation.", "Rh(EtCp)(cod)": {"fastest_at_400_°C": "Rh(EtCp)(cod) → Rh(EtCp) + cod", "doubts": ["A cyclic diene can pass its hydrogens to the metal and on to another ligand, or lose them as H2, in several steps, which the total lacks.", "Some of these results are doubtful; see the notes after them."], "log10 of a ceiling on the calculated channels' forward rate per second at 200, 300 and 400 °C": {"ωB97M-V": [-15.5, -9.0, -4.5], "PBE0-D3(BJ)": [-16.2, -10.0, -5.5], "r²SCAN-D4": [-12.9, -7.2, -3.3], "ωB97M(2)": [-18.1, -11.7, -7.0]}, "notes_on_the_results": {"doubts": ["The fastest channel, Rh(EtCp)(cod) → Rh(EtCp) + cod, needs a change of spin, so its real rate may be lower by many powers of ten.", "ωB97M-V's energy of Rh(EtCp)(cod) → Rh(EtCp) + cod is 54 kJ/mol below CCSD(T)'s 402 (both electronic), so the main value is unsure."]}}, "HCOOH": {"fastest_at_400_°C": "HCOOH → H2O + CO", "log10 of the calculated channels' forward rate per second at 200, 300 and 400 °C": {"ωB97M-V": [-18.4, -13.1, -9.4], "PBE0-D3(BJ)": [-18.0, -12.8, -9.1], "r²SCAN-D4": [-16.7, -11.7, -8.2], "ωB97M(2)": [-18.3, -13.0, -9.3], "CCSD(T)": [-18.4, -13.1, -9.3]}}}}, "simulated_growth": {"about": "Simulated every 25 °C. Growth is the metal's atoms a nm² in the last cycle, and counts from 0.15. It's unlimited, as in chemical vapour deposition, if it's over 30 or if a dose of the precursor by itself still deposits over a quarter as much after 200 to 1,900 s of it, on the shared steps, which lack any traps or routes that this cycle's add. That deposit may then still be changing, by tenfold or more. What one reactant deposits otherwise is named at about that share, and etching is a net loss of the metal. Such rates assume an endless supply of gas. Self-limited growth needn't be saturated, since the cycle may clear the residues that stop a reactant by itself. A window is where growth is self-limited, the metal's share of the deposit is within 9 at.% of the film's, the precursor doesn't go on depositing with its residues, and no foreign solid is named. One is named only if it's favoured at the end of every dose (in unlimited growth, of the precursor's), among the elements and the incomplete set of compounds, nearly all binary, that were calculated. The face also has to hold over one atom a nm² of each of its foreign elements, even if only in whole ligands, so a solid may be favoured within a window too. Of several, the one that gains most for each of its atoms is named, though another may be more stable. Where the cycles swing, and no solid passes that test in all of them, one that passes it in over half of them is named. All four functionals put every checked deposition from a halide, a carbonyl or RuO4 too far uphill, by about half of its enthalpy's mean size, so a lack of growth, or etching, may be false even where they agree.", "doubt": "The precursor's carbon has no sink in the model's main runs, so any that stays shuts the face, and limits the growth by assumption. A lack of deposition by the precursor alone, or a window's upper end, is therefore no sign that it's stable. In the other limit, if its carbon can also become graphite with no barrier, which may be too easy, the precursor alone first goes on depositing at 325 °C in rev-vdW-DF2. Only bare C atoms and chains become graphite, so any other fragments can jam the face, and delay that by over 100 K.", "rev-vdW-DF2": {"outcomes": {"50 to 450 °C": "no growth of Rh, with solid C favoured", "475 to 650 °C": "self-limited growth"}, "°C": [100, 150, 200, 250, 300, 350, 400], "Rh in a cycle": [0, 0, 0, 0, 0, 0, 0.0063], "Rh from the precursor alone, with no sink for its carbon": [0, 0, 0, 0, 0, 0, 0], "Rh from the precursor alone, if its residues can form solids, and its carbon graphite, with no barrier": [0, 0, 0, 0.0077, 0, 1.5, 2.5], "C left in broken ligands by its first dose": [17, 21, 21, 20, 20, 19, 19], "at_400_°C_where_the_cycles_give_no_growth": {"left_on_each_nm2": {"CCHCHC(C)CHC*": 1.8, "O*": 1.4, "CCHCHC*": 0.84, "CCHCHCHC*": 0.58}, "most_limiting_step": "C* + O* → CO*, in the dose and purge of HCOOH. Its barrier on the bare face is 1.84 eV. Made ten times faster both ways, it raises the growth a few cycles later from 0.0063 to 0.033, the most of 50 tried that pile up no residue. Over the last 20 of 200 more cycles the mean growth is 0.033 with that haste, and 0.0063 without."}}, "r²SCAN+rVV10": {"outcomes": {"50 °C": "no growth of Rh", "75 to 500 °C": "no growth of Rh, with solid C favoured", "525 °C": "self-limited growth, with solid C favoured", "550 to 650 °C": "self-limited growth"}, "°C": [100, 150, 200, 250, 300, 350, 400], "Rh in a cycle": [0, 0, 0, 0, 0, 0, 0], "Rh from the precursor alone, with no sink for its carbon": [0, 0, 0, 0, 0, 0, 0], "Rh from the precursor alone, if its residues can form solids, and its carbon graphite, with no barrier": [0, 0, 0, 0, 0, 1.1, 2.0], "C left in broken ligands by its first dose": [17, 22, 22, 21, 20, 20, 19], "at_400_°C_where_the_cycles_give_no_growth": {"left_on_each_nm2": {"CCHCHCHC*": 2.3, "CCHCHC*": 1.3, "O*": 1.3, "CCHCHC(C)CHC*": 0.29}, "most_limiting_step": "H2* → H2(g), in the dose and purge of HCOOH. Its barrier on the bare face is 0.65 eV. Made ten times faster both ways, it raises the growth a few cycles later from 0.00044 to 0.0022, the most of 46 tried that pile up no residue. Over the last 20 of 200 more cycles the mean growth is 0.0024 with that haste, and 0.00044 without."}}, "optB88-vdW": {"outcomes": {"50 to 400 °C": "no growth of Rh, with solid C favoured", "425 °C": "self-limited growth, with solid C favoured", "450 to 650 °C": "self-limited growth"}, "°C": [100, 150, 200, 250, 300, 350, 400], "Rh in a cycle": [0, 0, 0, 0, 0, 0, 0.0064], "Rh from the precursor alone, with no sink for its carbon": [0.017, 0, 0, 0, 0, 0, 0], "Rh from the precursor alone, if its residues can form solids, and its carbon graphite, with no barrier": [0.017, 0, 0, 0, 0, 1.3, 2.7], "where_the_layer_swings_from_cycle_to_cycle_so_that_the_last_ones'_mean_is_given": "425 °C", "C left in broken ligands by its first dose": [17, 19, 21, 20, 20, 19, 19], "at_400_°C_where_the_cycles_give_no_growth": {"left_on_each_nm2": {"CCHCHC(C)CHC*": 1.8, "O*": 1.7, "CCHCHCHC*": 0.9, "CCHCHC*": 0.35}, "most_limiting_step": "CH* + O* → HCO*, in the dose and purge of HCOOH. Its barrier on the bare face is 1.69 eV. Made ten times faster both ways, it raises the growth a few cycles later from 0.0064 to 0.83, the most of 49 tried that pile up no residue. Over the last 20 of 200 more cycles the mean growth is 0.84 with that haste, and 0.0064 without."}}, "RPBE": {"outcomes": {"50 to 650 °C": "no growth of Rh"}, "°C": [100, 150, 200, 250, 300, 350, 400], "Rh in a cycle": [0, 0, 0, 0, 0, 0, 0], "Rh from the precursor alone, with no sink for its carbon": [0, 0, 0, 0, 0, 0, 0], "Rh from the precursor alone, if its residues can form solids, and its carbon graphite, with no barrier": [0, 0, 0, 0, 0, 0, 0], "C left in broken ligands by its first dose": [0, 0, 0, 0, 0, 0, 0], "at_400_°C_where_the_cycles_give_no_growth": {"left_on_each_nm2": {"O*": 1.8}, "most_limiting_step": "Rh(EtCp)(cod)* → Rh(cyclo[C(CHCH3)CHCHCHCH])(cod)* + H*, in the dose and purge of Rh(EtCp)(cod). Its barrier on the bare face is 0.69 eV. Made ten times faster both ways, it raises the growth a few cycles later from 1.1e-07 to 8.1e-07, the most of 58 tried that pile up no residue. Over the last 20 of 200 more cycles the mean growth is 9.8e-07 with that haste, and 1.1e-07 without."}}, "rev-vdW-DF2, if every adsorbate crowds every other": {"50 to 400 °C": "no growth of Rh, with solid C favoured", "425 °C": "self-limited growth, with solid C favoured", "450 to 650 °C": "self-limited growth"}}, "one_simulated_cycle": {"about": "Cycle 3 of rev-vdW-DF2's simulation at 475 °C, on each nm². Only the largest amounts are given.", "doses": [{"dose": "Rh(EtCp)(cod)", "gases_given_off_less_taken_up": {"H2(g)": 8.9, "Rh(EtCp)(cod)(g)": -1.3, "CO(g)": 0.096}, "left_after_its_purge": {"CCHCHC(C)CHC*": 2.0, "CCHCHCHC*": 0.66, "CCHCHC*": 0.3}}, {"dose": "HCOOH", "gases_given_off_less_taken_up": {"HCOOH(g)": -890000, "H2(g)": 880000, "CO2(g)": 880000, "CO(g)": 12000, "H2O(g)": 12000, "C2H2(g)": 0.0093, "CH4(g)": 0.0055}, "left_after_its_purge": {"O*": 0.11}}]}, "simulated_window_up_to_400_°C": {"rev-vdW-DF2": "none", "r²SCAN+rVV10": "none", "optB88-vdW": "none", "RPBE": "none", "agreement": "No functional has one.", "rev-vdW-DF2, if every adsorbate crowds every other": "none", "solids_within_a_cycle": "At 475 °C rev-vdW-DF2 favours solid C after Rh(EtCp)(cod), by 0.88 eV an atom. The model keeps such atoms on top, for another dose to remove, so a real film may be less pure, or that solid."}}